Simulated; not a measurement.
{"formula": "MnV2O6", "space_group": "C2/m", "property": "electric field gradients and quadrupole couplings", "method": {"name": "r²SCAN+U (U = 1.7 eV on Mn and 1 eV on V)", "program": "dft", "known_error": "In our tests on 74 crystals, none a known magnet or with a U, 83 quadrupole couplings lay typically 10% from the measured ones, but small ones can be far off, and in four salts with nearly degenerate d orbitals Fe's Mössbauer splittings were mostly 1.6 to 3 times too large."}, "notes": ["The gradients are for atoms at rest. Vzz is the tensor's principal value of largest size. A coupling is the size of eQVzz/h, for the isotope's tabulated quadrupole moment Q (Stone, IAEA, INDC(NDS)-0833, 2021). A site's number counts its element's sites in the structure's order.", "The gradients are those of the magnetic state, whose order, uneven filling of the orbitals or slight distortion can give a site a gradient or an asymmetry that the structure's symmetry forbids. Where it makes a site's atoms differ, the largest is given. An NQR line leaves out the hyperfine field of that order, which would split it.", "The remaining notes are on the crystal's structure and ground state.", "In our tests on oxides of divalent Mn or Ni, the gap in r²SCAN with a U was mostly too narrow, by up to 1.8 eV.", "r²SCAN+U can choose the wrong magnetic order, or give one to a crystal that really has none."], "caution": "Some of these results are doubtful; see the notes after them.", "structure": {"cell": {"a": 9.324, "b": 3.505, "c": 6.741, "beta": 112.88}, "sites": [["Mn", "2a", 0, 0, 0], ["V", "4i", 0.1891, 0, 0.6483], ["O", "4i", 0.0328, 0, 0.7125], ["O", "4i", 0.3062, 0, 0.435], ["O", "4i", 0.3439, 0, 0.8837]], "relaxed_in": "r²SCAN+U (U = 1.7 eV on Mn and 1 eV on V)", "starting_structure": "a measured one from the Crystallography Open Database"}, "values": {"sites": {"Mn": {"Vzz_1e21_V_per_m2": -4.83, "asymmetry": 0.96, "isotope": "55Mn", "quadrupole_coupling_size_MHz": 38.5, "highest_NQR_line_MHz": 10.3}, "V": {"Vzz_1e21_V_per_m2": 5.15, "asymmetry": 0.33, "Vzz_axis": "at 81° to its shortest bond (to O)", "isotope": "51V", "quadrupole_coupling_size_MHz": 6.47, "highest_NQR_line_MHz": 1.37}, "O1": {"Vzz_1e21_V_per_m2": -1.82, "asymmetry": 0.47, "isotope": "17O", "quadrupole_coupling_size_MHz": 1.12, "highest_NQR_line_MHz": 0.324}, "O2": {"Vzz_1e21_V_per_m2": 5.05, "asymmetry": 0.51, "isotope": "17O", "quadrupole_coupling_size_MHz": 3.13, "highest_NQR_line_MHz": 0.897}, "O3": {"Vzz_1e21_V_per_m2": -3.63, "asymmetry": 0.25, "isotope": "17O", "quadrupole_coupling_size_MHz": 2.25, "highest_NQR_line_MHz": 0.666}}}, "ground_state": {"method": "r²SCAN+U", "program": "dft", "energy_above_hull_meV_per_atom": 0, "magnetic_order": "ferromagnetic", "kind_of_order_is_decided_in_this_method": false}, "notes_on_the_results": {"notes": ["By Löwdin's projections, V's d orbitals hold 3.18 electrons, and dxy + dx²−y² − (dxz + dyz)/2 − dz² is +0.03, with z along the axis of Vzz. These counts move charge from anions to cations, so they compare only between sites with like neighbours, and to about 0.03 electron. A positive imbalance makes Vzz more positive, but uneven p orbitals, which aren't counted, often outweigh it.", "Where the asymmetry is near 1, Vzz's sign and axis say little.", "The remaining notes are on the crystal's structure and ground state.", "The magnetic order is undecided, since the lowest states are too close to rank with confidence.", "The gap depends on the order: in r²SCAN+U and on the same k-points, another state, with opposed spins and no net moment, has a gap that is 0.29 eV wider."]}, "run_times": {"this_property": ["r²SCAN+U single point with electric field gradients (9 atoms, 450 k-points, spin-polarised): 9 s on 16 vCPUs (AMD EPYC).", "r²SCAN+U single point (9 atoms, 450 k-points, spin-polarised): 27 s on 16 vCPUs (AMD EPYC).", "Together these used 9.6 vCPU-minutes."]}}